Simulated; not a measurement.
{"formula": "Cs5CuO2Se", "space_group": "P4/mmm", "property": "spin–orbit splittings at the band edges", "method": {"name": "r²SCAN with spin–orbit coupling", "program": "dft", "known_error": "In our tests on 11 semiconductors with no atom heavier than tellurium, r²SCAN's split-off energies were typically 5% under the measured ones (in Carrier and Wei, arXiv:cond-mat/0403409), while its gaps are usually too narrow, and its spin splittings have had only one test against measurement (Sakano et al., arXiv:1205.3005)."}, "notes": ["The bands, and so the gap, were made self-consistent with spin–orbit coupling, with no atom moved.", "The crystal has an inversion, which with time reversal keeps every level twofold, so no band's spins are split.", "The remaining notes are on the crystal's structure and ground state.", "r²SCAN binds monovalent Cu in oxides too weakly against divalent Cu and the metal, by about 0.1 eV for each Cu atom in our test against measurement. So it makes Cu₂O unstable against CuO and Cu, though the real one is stable.", "r²SCAN+rVV10 puts Cu's and Ag's filled d levels too high, so such a compound's gap is typically 0.6 to 1.1 eV too narrow, and can close."], "values": {"r²SCAN_gap_without_the_coupling_eV": 1.07, "r²SCAN_gap_with_the_coupling_eV": 1.05, "valence_top_at": "Z", "conduction_bottom_at": "Γ", "valence_spin_splitting_meV": 0, "valence_spin_splitting_coefficient_α_eV_Å": 0, "conduction_spin_splitting_meV": 0, "conduction_spin_splitting_coefficient_α_eV_Å": 0}, "structure": {"cell": {"a": 5.816, "c": 9.361}, "sites": [["Cs", "1a", 0, 0, 0], ["Cs", "4i", 0, 0.5, 0.2635], ["Cu", "1b", 0, 0, 0.5], ["O", "2g", 0, 0, 0.3098], ["Se", "1c", 0.5, 0.5, 0]], "relaxed_in": "r²SCAN+rVV10", "starting_structure": "a calculated one, made by putting other elements into a structure from the Materials Project or the Crystallography Open Database and relaxing it with the learned potential PET-OMat"}, "ground_state": {"method": "r²SCAN+rVV10", "program": "dft", "energy_above_hull_meV_per_atom": 9, "magnetic_order": "none"}, "notes_on_the_results": {"notes": ["Without the coupling, neither edge is a threefold level that lies clear of the other bands, so no split-off energy is given."]}, "run_times": {"this_property": ["r²SCAN single point, 2 runs (9 atoms): 11 s (36 k-points) and 14 s (128 k-points) on 4 vCPUs (Intel Xeon).", "r²SCAN single point with band energies, 2 runs (9 atoms, 36 k-points): 11 s (bands at 12 k-points) and 25 s (bands at 42 k-points) on 4 vCPUs (Intel Xeon).", "r²SCAN+SOC single point with band energies (9 atoms, 36 k-points, with a search for the band edges over many further k-points): 5 s on 16 vCPUs (AMD EPYC).", "Together these used 5.4 vCPU-minutes."]}}